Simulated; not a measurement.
{"formula": "Cs3Ag2ZnF9", "space_group": "P4/mmm", "property": "plasma frequency and Fermi velocity", "method": {"name": "r²SCAN", "program": "The DFT code and BoltzTraP2 26.3.1", "known_error": "In our tests on 28 metals, its plasma frequencies missed the measured ones by 13% in the median and were mostly too high, most of all in the magnets Fe and FeSn, at 1.7 and 2.6 times the measured."}, "notes": ["BoltzTraP2 interpolated the bands from 216 irreducible k-points. The sums over the Fermi surface are at 300 K, without spin–orbit coupling. The plasma frequency is Drude's, unscreened. All electrons are taken to have one mean free path λ, which isn't calculated. Correlations that make electrons heavier are left out."], "caution": "The crystal's structure or ground state is in some doubt; see the notes after the results.", "structure": {"cell": {"a": 4.329, "c": 13.267}, "sites": [["Cs", "1a", 0, 0, 0], ["Cs", "2g", 0, 0, 0.3404], ["Ag", "2h", 0.5, 0.5, 0.1719], ["Zn", "1d", 0.5, 0.5, 0.5], ["F", "1c", 0.5, 0.5, 0], ["F", "2e", 0, 0.5, 0.5], ["F", "2h", 0.5, 0.5, 0.3516], ["F", "4i", 0, 0.5, 0.1697]], "relaxed_in": "r²SCAN", "starting_structure": "a calculated one, made by putting other elements into a structure from the Materials Project or the Crystallography Open Database and relaxing it with the learned potential PET-OMat"}, "values": {"plasma_frequency_eV": 2.25, "rms_fermi_velocity_1e5_m_per_s": 3.75, "resistivity_times_mean_free_path_1e-16_ohm_m2": 38.5, "lowest_plasma_frequency_eV": 0.79, "highest_plasma_frequency_eV": 2.7, "resistivity_times_mean_free_path_along_best_axis_1e-16_ohm_m2": 27.6, "resistivity_times_mean_free_path_along_worst_axis_1e-16_ohm_m2": 180}, "ground_state": {"method": "r²SCAN", "program": "dft", "energy_above_hull_meV_per_atom": 23, "magnetic_order": "none"}, "notes_on_the_results": {"notes": ["The plasma frequency is 2.70 eV in the ab plane and 0.79 along c, with a root mean square of 2.25. On their own k-mesh, these sums have 0.23 states per eV and atom at the Fermi level.", "The resistivity times λ is 27.6 × 10⁻¹⁶ Ω m² in the ab plane and 180 along c, with a harmonic mean of 38.5.", "The remaining notes are on the crystal's structure and ground state.", "The ground state's Fermi level lies about 0.9 eV below a gap of about 3.3 eV, with 2 holes between them for every 15 atoms.", "By the formula's charges, there are holes on its Ag or its anions, which r²SCAN may spread too far. So the real crystal may have moments or a gap, as most other salts with such holes do in our calculations."]}, "run_times": {"this_property": ["r²SCAN single point with band energies, 5 runs (15 atoms, 243 k-points): from 9 s (bands at 44 k-points) to 50 s (bands at 320 k-points) on 16 vCPUs (Intel Xeon), summing to 2.2 min.", "BoltzTraP2, band interpolation and Boltzmann transport, 3 runs (15 atoms, 4 bands): from 1 s (44 irreducible k-points) to 2 s (216 irreducible k-points) on 4 vCPUs (AMD EPYC), summing to 4 s.", "Together these used 35 vCPU-minutes."]}}